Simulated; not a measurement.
{"formula": "La2RhGa2", "space_group": "C2/m", "property": "electric field gradients and quadrupole couplings", "method": {"name": "r²SCAN", "program": "dft", "known_error": "In our tests on 74 crystals, 83 quadrupole couplings of various elements lay typically 10% from the measured ones, and within 25% four times in five, though small ones can be far off."}, "notes": ["The gradients are for atoms at rest. Vzz is the tensor's principal value of largest size. A coupling is the size of eQVzz/h, for the isotope's tabulated quadrupole moment Q (Stone, IAEA, INDC(NDS)-0833, 2021). A site's number counts its element's sites in the structure's order."], "caution": "Some of these results are doubtful; see the notes after them.", "values": {"sites": {"La1": {"Vzz_1e21_V_per_m2": 9.03, "asymmetry": 0.56, "isotope": "139La", "quadrupole_coupling_size_MHz": 45.0, "highest_NQR_line_MHz": 9.32}, "La2": {"Vzz_1e21_V_per_m2": -5.64, "asymmetry": 0.82, "isotope": "139La", "quadrupole_coupling_size_MHz": 28.1, "highest_NQR_line_MHz": 5.59}, "Rh": {"Vzz_1e21_V_per_m2": -15.6, "asymmetry": 0.46}, "Ga1": {"Vzz_1e21_V_per_m2": -3.26, "asymmetry": 0.48, "Vzz_axis": "towards a neighbouring Ga", "isotope": "69Ga", "quadrupole_coupling_size_MHz": 13.5, "highest_NQR_line_MHz": 6.99}, "Ga2": {"Vzz_1e21_V_per_m2": -7.59, "asymmetry": 0.78, "Vzz_axis": "towards a neighbouring Rh", "isotope": "69Ga", "quadrupole_coupling_size_MHz": 31.4, "highest_NQR_line_MHz": 17.2}}}, "structure": {"cell": {"a": 11.833, "b": 3.933, "c": 12.041, "beta": 117.91}, "sites": [["La", "4i", 0.0941, 0, 0.3816], ["La", "4i", 0.2789, 0, 0.8563], ["Rh", "4i", 0.4326, 0, 0.1991], ["Ga", "4i", 0.0305, 0, 0.9143], ["Ga", "4i", 0.3811, 0, 0.3903]], "relaxed_in": "r²SCAN", "starting_structure": "a calculated one from the Alexandria database"}, "ground_state": {"method": "r²SCAN", "program": "dft", "energy_above_hull_meV_per_atom": 51, "magnetic_order": "none"}, "notes_on_the_results": {"notes": ["By Löwdin's projections, Ga1's p orbital along the axis of Vzz holds 0.77 electrons, and the two across it 0.76 each on average; Ga2's p orbital along the axis of Vzz holds 0.84 electrons, and the two across it 0.71 each on average. These counts move charge from anions to cations, so they compare only between sites with like neighbours, and to about 0.03 electron. In our tests an imbalance of under 0.2 electron followed the gradient poorly.", "At La1, La2 and Rh, a coarser mesh of k-points may change the gradient by up to a quarter, or by 0.04 × 10²¹ V/m² where it is small.", "Where the asymmetry is near 1, Vzz's sign and axis say little."]}, "run_times": {"this_property": ["r²SCAN single point with electric field gradients, 2 runs (10 atoms): 33 s (972 k-points) and 46 s (1,715 k-points) on 16 vCPUs (AMD EPYC).", "r²SCAN single point (10 atoms, 432 k-points): 25 s on 16 vCPUs (AMD EPYC).", "Together these used 28 vCPU-minutes."]}}